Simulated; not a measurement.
{"material": "amorphous Si₂₆Ge₂₄Te₂₆Se₂₄", "family": "selector and phase-change alloys", "design": {"base": "Ge", "second": "Te", "second_percent": 26, "third": "Se", "third_percent": 24, "fourth": "Si", "fourth_percent": 26}, "nominal_atomic_percent": {"Ge": 24.0, "Se": 24.0, "Si": 26.0, "Te": 26.0}, "method": "One cell of this glass, which learned potentials quenched from the melt and DFT then relaxed. One cell's values scatter about the glass's. The melts were cooled under a load, which was chosen to bring six trial glasses near their measured densities. So fast a quench leaves more disorder than a real glass has, and the composition may really crystallise or unmix. VASP then calculated the cells in r²SCAN+rVV10 at one k-point, without spin. A cell counts as relaxed if no force is over 0.15 eV/Å. A learned potential proposes how the ions follow a strain or a field, and directions in which it slides are pinned. That can leave one cell's modulus a fifth too high. The moduli are Voigt's averages, an upper bound. Neighbours are counted within 0.4 Å of the sum of their covalent radii but not across four-membered rings, and their means are over the atoms. The mean bond length averages each kind of bond's median. The formation energy is from the elements' crystals and molecules, whose runs had their own cutoff and k-meshes, with no correction. The electrons' responses are plain r²SCAN's. The spectrum is of independent electrons on a finer mesh, with the empty bands raised by HSE06's shift. Tauc's line is fitted where α is 100,000 to 400,000 per cm. The index is at 1550 nm, from that spectrum alone. The index leaves out the defects' absorption, below the Tauc gap or under 0.25 eV in r²SCAN. A nearly gapless cell's index can be a fifth from the others'.", "check_against_measurements": {"summary": "Against measurements on chalcogenide films and glasses, this method's mean error, and its root-mean-square error in a change, were: density 3% low and 4% (32 cases, and 1 with no value); Young's modulus 14% low and 20% (32 cases); index 7% high and 11% (18 cases); dielectric constant κ 4% high and 24% (8 cases, and 2 with no value); Tauc gap 22% low and 29% (27 cases). Over amorphous materials of all sorts, they were 1% high and 2% for 50 bond lengths, and 1% high and 13% for 53 coordination numbers. Between like materials the Tauc gap did no better than predicting no change. There were too few cases to judge dielectric constant κ. No formation energy or thermal conductivity was compared.", "properties": {"density": {"bar": "met", "least_change_taken_as_resolved": "10%"}, "Young's modulus": {"bar": "missed, with an error in a change of 20%, against a bar of 13% and 44% for predicting no change", "least_change_taken_as_resolved": "22%"}, "refractive index": {"bar": "missed, with an error in a change of 11%, against a bar of 3.5% and 22% for predicting no change", "least_change_taken_as_resolved": "13%"}, "mean bond length": {"bar": "missed, with an error in a change of 2.7% among films, against a bar of 2% and 22% for predicting no change", "least_change_taken_as_resolved": "4%"}, "mean coordination number": {"bar": "missed, with an error in a change of 13% (15% among films), against a bar of 10% and 69% for predicting no change", "least_change_taken_as_resolved": "17%"}}, "failed": {"Tauc gap, between like materials": "an error in a change of 29%, against a bar of 9% and 24% for predicting no change"}}, "atoms_in_the_cell": {"Ge": 24, "Se": 24, "Si": 26, "Te": 26}, "density_g_per_cm3": 4.279, "youngs_modulus_gpa": 27.923, "mean_coordination": 3.02, "mean_bond_length_angstrom": 2.494, "formation_energy_ev_per_atom": -0.063, "bulk_modulus_gpa": 19.139, "shear_modulus_gpa": 11.108, "failures": [], "structure_from_the_learned_potential": {"cubic_cell_side_angstrom": 14.346, "positions_angstrom": {"Ge": [[12.45, 0.604, 11.773], [2.789, 1.048, 4.462], [6.06, 0.308, 1.04], [5.958, 2.299, 7.344], [12.496, 3.147, 1.508], [3.635, 7.807, 6.379], [6.633, 1.483, 3.286], [5.113, 13.054, 6.096], [2.696, 1.572, 8.696], [9.568, 1.048, 14.277], [5.244, 8.794, 4.545], [11.813, 12.464, 3.59], [9.686, 7.09, 8.069], [5.191, 1.042, 5.287], [2.881, 12.342, 5.502], [2.425, 13.965, 2.442], [4.777, 12.932, 8.622], [8.793, 4.545, 1.833], [4.112, 10.969, 0.031], [8.289, 13.876, 9.719], [4.8, 4.454, 7.738], [0.694, 4.581, 8.365], [0.844, 5.072, 5.86], [5.261, 12.088, 2.043]], "Se": [[7.869, 12.815, 13.041], [13.182, 5.166, 2.598], [3.492, 7.722, 12.086], [0.048, 2.011, 12.807], [10.989, 4.423, 6.257], [13.37, 8.622, 1.336], [2.557, 7.495, 2.321], [0.12, 13.933, 1.754], [13.181, 9.102, 11.642], [9.554, 2.517, 9.285], [4.992, 4.505, 2.038], [10.788, 2.503, 12.544], [8.489, 14.034, 7.237], [13.479, 11.886, 7.996], [13.789, 11.131, 4.277], [7.848, 5.786, 9.355], [6.797, 9.198, 12.165], [1.654, 10.569, 10.606], [1.699, 10.516, 14.288], [4.48, 12.339, 12.259], [6.592, 5.775, 13.062], [1.174, 7.599, 6.191], [10.178, 9.958, 13.413], [10.579, 11.76, 5.675]], "Si": [[11.43, 5.931, 9.417], [14.047, 6.968, 11.725], [6.236, 6.389, 7.953], [13.79, 6.344, 9.477], [6.587, 11.398, 11.764], [8.379, 1.928, 7.388], [6.724, 4.335, 0.483], [11.324, 3.765, 8.473], [12.662, 5.69, 13.151], [12.344, 6.572, 1.012], [10.166, 1.538, 3.842], [9.416, 2.929, 5.54], [3.034, 12.418, 10.291], [0.7, 10.337, 8.519], [3.545, 5.908, 0.958], [14.187, 8.181, 8.021], [4.861, 7.076, 13.808], [1.218, 8.344, 0.613], [10.894, 8.756, 11.604], [10.225, 2.598, 1.77], [1.587, 6.964, 13.075], [12.755, 3.34, 13.494], [13.835, 1.546, 2.729], [12.551, 10.828, 6.123], [10.082, 12.141, 12.586], [5.701, 9.186, 14.2]], "Te": [[2.995, 4.194, 9.741], [1.475, 2.979, 3.344], [7.164, 7.28, 5.736], [6.892, 11.466, 9.26], [6.91, 2.193, 13.554], [4.443, 7.843, 8.879], [6.924, 9.932, 1.914], [1.229, 14.184, 6.142], [1.884, 4.61, 13.934], [7.508, 4.042, 4.233], [3.547, 4.995, 5.537], [13.488, 2.452, 8.728], [6.57, 10.963, 5.654], [8.554, 13.999, 3.563], [1.557, 0.032, 10.611], [9.718, 9.347, 9.523], [12.422, 0.746, 4.737], [2.899, 10.498, 7.252], [10.465, 6.17, 11.896], [9.826, 6.961, 1.454], [5.262, 1.047, 9.578], [2.72, 11.357, 3.108], [3.521, 0.697, 0.406], [11.802, 13.342, 13.992], [12.173, 8.359, 6.538], [10.669, 12.719, 10.232]]}}, "structure_relaxed_by_dft": {"cubic_cell_side_angstrom": 14.395, "positions_angstrom": {"Ge": [[12.566, 0.555, 11.847], [2.727, 1.035, 4.61], [5.859, 0.098, 1.126], [5.975, 2.292, 7.247], [12.519, 3.149, 1.513], [3.521, 7.796, 6.332], [6.557, 1.613, 3.036], [4.967, 13.172, 6.056], [2.814, 1.42, 8.598], [9.556, 1.043, 0.051], [5.184, 8.911, 4.653], [11.554, 12.423, 3.78], [9.569, 6.969, 8.218], [5.223, 1.057, 5.165], [2.732, 12.329, 5.548], [2.33, 14.004, 2.56], [4.854, 12.971, 8.613], [8.936, 4.686, 1.901], [4.14, 10.918, 14.375], [8.416, 14.019, 9.629], [4.795, 4.422, 7.789], [0.643, 4.452, 8.324], [0.825, 5.076, 5.8], [5.252, 12.129, 1.934]], "Se": [[8.048, 12.859, 12.975], [13.223, 5.2, 2.566], [3.607, 7.708, 12.164], [0.09, 1.961, 12.919], [11.372, 4.239, 6.303], [13.492, 8.631, 1.271], [2.628, 7.549, 2.243], [0.005, 13.949, 1.9], [13.353, 9.022, 11.665], [9.382, 2.842, 9.279], [5.143, 4.661, 2.211], [10.847, 2.456, 12.581], [8.734, 14.304, 7.147], [13.531, 11.796, 8.089], [13.622, 11.146, 4.341], [7.572, 6.12, 9.778], [6.837, 9.243, 12.094], [1.716, 10.629, 10.686], [1.735, 10.506, 14.291], [4.623, 12.407, 12.313], [6.668, 5.649, 13.142], [1.072, 7.735, 6.03], [10.234, 9.939, 13.313], [10.504, 11.698, 5.959]], "Si": [[11.511, 5.914, 9.443], [14.183, 6.866, 11.699], [5.96, 6.502, 8.308], [13.883, 6.298, 9.442], [6.712, 11.467, 11.713], [8.401, 2.147, 7.3], [6.857, 4.353, 0.642], [11.389, 3.729, 8.553], [12.791, 5.64, 13.156], [12.47, 6.59, 0.924], [10.03, 1.661, 3.838], [9.445, 3.244, 5.49], [3.147, 12.442, 10.332], [0.767, 10.319, 8.593], [3.706, 5.934, 0.984], [14.295, 8.15, 8.008], [5.03, 7.056, 13.857], [1.263, 8.314, 0.507], [11.04, 8.726, 11.568], [10.227, 2.693, 1.773], [1.681, 6.869, 13.066], [12.801, 3.281, 13.533], [13.758, 1.522, 2.821], [12.505, 10.757, 6.241], [10.235, 12.136, 12.499], [5.818, 9.211, 14.166]], "Te": [[2.931, 3.985, 9.695], [1.342, 2.954, 3.508], [6.965, 7.707, 6.338], [7.018, 11.546, 9.183], [7.022, 2.118, 13.851], [3.779, 7.636, 8.94], [6.987, 10.054, 1.826], [1.078, 14.163, 6.231], [2.069, 4.567, 14.015], [8.15, 5.073, 4.384], [3.544, 5.05, 5.559], [13.508, 2.349, 8.923], [6.507, 11.21, 5.503], [8.482, 14.131, 3.336], [1.717, 0.043, 10.654], [9.849, 9.322, 9.493], [12.239, 0.75, 4.765], [2.979, 10.521, 7.353], [10.599, 6.144, 11.909], [9.97, 7.049, 1.177], [5.41, 1.055, 9.544], [2.579, 11.38, 3.156], [3.306, 0.487, 0.376], [11.978, 13.227, 13.941], [12.181, 8.268, 6.635], [10.775, 12.789, 10.137]]}}, "run_times": ["melt and quench on a learned NEP in LAMMPS, and an anneal on PET-MAD-S 1.6, 6 runs (100 atoms): 1,034 to 1,222 s each on 4 vCPUs (AMD EPYC, Intel Xeon).", "r²SCAN+rVV10 relaxation in VASP, 6 runs (100 atoms): 442 to 1,194 s each on 16 vCPUs (AMD EPYC, Intel Xeon).", "r²SCAN response to a field in VASP, 4 runs (100 atoms): 940 to 2,595 s each on 16 vCPUs (AMD EPYC, Intel Xeon).", "r²SCAN+rVV10 force constants in VASP, 4 runs (100 atoms): 547 to 782 s each on 16 vCPUs (AMD EPYC, Intel Xeon).", "r²SCAN+rVV10 elastic constants in VASP, 6 runs (100 atoms): 712 to 1,790 s each on 16 vCPUs (AMD EPYC, Intel Xeon).", "HSE06 levels in VASP, 4 runs (100 atoms): 151 to 200 s each on 16 vCPUs (AMD EPYC).", "r²SCAN optical spectrum in VASP, 4 runs (100 atoms): 336 to 923 s each on 16 vCPUs (AMD EPYC, Intel Xeon)."]}